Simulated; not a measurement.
{"formula": "HfZr6Ti", "space_group": "Amm2", "property": "electric field gradients and quadrupole couplings", "method": {"name": "r²SCAN", "program": "dft", "known_error": "In our tests on 74 crystals, 83 quadrupole couplings of various elements lay typically 10% from the measured ones, and within 25% four times in five, though small ones can be far off."}, "notes": ["The gradients are for atoms at rest. Vzz is the tensor's principal value of largest size. A coupling is the size of eQVzz/h, for the isotope's tabulated quadrupole moment Q (Stone, IAEA, INDC(NDS)-0833, 2021). A site's number counts its element's sites in the structure's order.", "Spin–orbit coupling is left out, which can move the gradients at and beside Hf. In our tests it moved some heavy elements' by next to nothing, and Bi's in Bi₂Se₃ by over half."], "values": {"sites": {"Hf": {"Vzz_1e21_V_per_m2": 10.1, "asymmetry": 0.11, "isotope": "177Hf", "quadrupole_coupling_size_MHz": 824, "highest_NQR_line_MHz": 176}, "Zr1": {"Vzz_1e21_V_per_m2": 5.11, "asymmetry": 0.04, "isotope": "91Zr", "quadrupole_coupling_size_MHz": 21.7, "highest_NQR_line_MHz": 6.52}, "Zr2": {"Vzz_1e21_V_per_m2": 3.96, "asymmetry": 0.09, "isotope": "91Zr", "quadrupole_coupling_size_MHz": 16.9, "highest_NQR_line_MHz": 5.05}, "Zr3": {"Vzz_1e21_V_per_m2": 5.81, "asymmetry": 0.2, "isotope": "91Zr", "quadrupole_coupling_size_MHz": 24.7, "highest_NQR_line_MHz": 7.37}, "Zr4": {"Vzz_1e21_V_per_m2": 3.55, "asymmetry": 0.1, "isotope": "91Zr", "quadrupole_coupling_size_MHz": 15.1, "highest_NQR_line_MHz": 4.53}, "Ti": {"Vzz_1e21_V_per_m2": 1.53, "asymmetry": 0.07, "Vzz_axis": "along a", "isotope": "49Ti", "quadrupole_coupling_size_MHz": 9.14, "highest_NQR_line_MHz": 1.96}}}, "structure": {"cell": {"a": 5.074, "b": 6.413, "c": 11.11}, "sites": [["Hf", "2a", 0, 0, 0], ["Zr", "2b", 0.5, 0, 0.1657], ["Zr", "2b", 0.5, 0, 0.6634], ["Zr", "4d", 0, 0.2486, 0.2491], ["Zr", "4e", 0.5, 0.2462, 0.4185], ["Ti", "2a", 0, 0, 0.4996]], "relaxed_in": "r²SCAN", "starting_structure": "a calculated one from the Alexandria database"}, "ground_state": {"method": "r²SCAN", "program": "dft", "energy_above_hull_meV_per_atom": 51, "magnetic_order": "none"}, "notes_on_the_results": {"notes": ["At Hf, Zr1, Zr2, Zr3 and Zr4, a coarser mesh of k-points may change the gradient by up to a quarter, or by 0.04 × 10²¹ V/m² where it is small."]}, "run_times": {"this_property": ["r²SCAN single point with electric field gradients, 2 runs (8 atoms): 20 s (1,100 k-points) and 45 s (2,160 k-points) on 16 vCPUs (AMD EPYC)."]}}